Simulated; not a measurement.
{"formula": "Sr2FePaO6", "space_group": "Fm-3m", "property": "refractive index and optical absorption", "method": {"name": "r²SCAN+U by independent particles, moved to HSE06's gap, without excitons, local fields, phonons or spin–orbit coupling", "program": "dft", "known_error": "We have no test on magnets, and in our tests on 54 other crystals with direct gaps over 1.2 eV, it missed the refractive index measured below the gap by 3% on average."}, "notes": ["Spin–orbit coupling, which is left out, narrows the band gap by an estimated 0.19 eV, and may move the onsets by as much.", "The onsets share the error of HSE06's gap. In our tests on 44 magnetic insulators of 3d metals, HSE06 missed the measured gap, mostly an edge of absorption, by 0.7 eV on average, and was usually too wide.", "The remaining notes are on the crystal's structure and ground state.", "Few compounds of Pa have been made, so a missing competing phase is likelier than usual.", "In our tests on oxides, the gap in r²SCAN with a U missed measured ones by 0.5 eV on average, and was about as often too wide as too narrow.", "With spin–orbit coupling a gap in r²SCAN+U is usually too narrow, so it needn't be nearer the real one than the gap without.", "r²SCAN+U can choose the wrong magnetic order, or give one to a crystal that really has none."], "caution": "Some of these results are doubtful; see the notes after them.", "structure": {"cell": {"a": 8.304}, "sites": [["Sr", "8c", 0.25, 0.25, 0.25], ["Fe", "4a", 0, 0, 0], ["Pa", "4b", 0.5, 0.5, 0.5], ["O", "24e", 0.2416, 0, 0]], "relaxed_in": "r²SCAN+U (U = 2.5 eV on Fe)", "starting_structure": "a guess, made by putting other elements into a known structure and scaling its cell"}, "values": {"refractive_index_at_long_wavelengths": 2.03, "electronic_permittivity": 4.13, "refractive_index_at_589_nm": 2.09, "abbe_number": 27, "onset_of_direct_absorption_at_1_per_μm_eV": 3.87, "onset_above_band_gap_eV": 0.27, "onset_of_direct_absorption_at_10_per_μm_eV": 4.68, "direct_absorption_at_589_nm_per_μm": 0, "efficiency_of_an_ideal_solar_cell_0.5_μm_thick_by_direct_absorption_percent": 0.3}, "ground_state": {"method": "r²SCAN+U", "program": "dft", "energy_above_hull_meV_per_atom": 81, "magnetic_order": "antiferromagnetic"}, "notes_on_the_results": {"notes": ["Every transition is moved up by 1.02 eV, which makes the least direct gap 3.67 eV, as in HSE06. The band gap in HSE06 is 3.60 eV, and without phonons nothing is absorbed between the two.", "The transition across r²SCAN+U's least direct gap is weak: its Kane energy 2|p|²/m is 0.02 eV, as a mean over polarisations. The first transition at that point whose mean Kane energy is 1 eV or more lies 2.33 eV higher.", "Some polarisation reaches 1 per μm at 3.77 eV, and at 3.91 eV all of them do, a spread of 0.15 eV.", "Up to 11 eV, the mean ε₂, smoothed by 0.1 eV, has peaks of 0.17 at 4.0 eV, 2.4 at 4.8 eV, 5.0 at 6.0 eV and 6.3 at 9.0 eV.", "In a magnet one shift for all transitions is crude, and those within an ion's own shell, which colour many such crystals, are missing. Its magnetic order, with its orbitals, has less symmetry than the given structure, and so adds to any difference between polarisations. Domains, or warmth, would average that part out. If p, d or f levels of Pa form a band edge, spin–orbit coupling mixes them, which can brighten a weak or forbidden transition, though not one that parity forbids, and can shrink the spread between polarisations. r²SCAN+U misplaces the f levels of Pa, so the transitions from or to them are unreliable.", "The order of its spins splits polarisations that the given structure makes alike, so the spread of the onsets is unsure, and the birefringence may owe something to that order.", "The remaining notes are on the crystal's structure and ground state.", "In rougher runs, whose k-points may differ, another magnetic order lies only 0.1 meV per Fe above the one that is given, and has a gap in r²SCAN+U that is about 0.4 eV narrower."]}, "run_times": {"this_property": ["HSE06 single point with band energies (20 atoms, 36 k-points, bands at 2 k-points, spin-polarised): 4.0 min on 16 vCPUs (Intel Xeon).", "r²SCAN+U single point with independent-particle optics, 2 runs (20 atoms, 256 k-points, spin-polarised): 58 s (1 k-point for the optics, 86 empty bands) and 23 min (115 empty bands, k·p interpolation between the k-points) on 16 vCPUs (Intel Xeon).", "Together these used 7.4 vCPU-hours."]}}